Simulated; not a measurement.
{"material": "GeI₂ on PtSe₂", "family": "stacked monolayers of unlike semiconductors", "design": {"first": "PtSe2", "second": "GeI2"}, "what": "The band offsets of one monolayer on another. The barrier for an electron is the second sheet's conduction edge less the first's, and for a hole the first's valence edge less the second's. Where a sheet's two faces are of different elements, the one named last faces the other sheet. A polar sheet's free structure may be given either way up. No sheet's stability was tested. Structures are Cartesian, in Å.", "method": "Each free sheet is relaxed in r²SCAN+rVV10 within its structure type, after a rough relaxation in PBEsol. Its band edges against the vacuum are HSE06's, with r²SCAN's shift by spin–orbit coupling. A slightly strained common cell, relaxed in r²SCAN+rVV10, adds the dipole that joining makes. It stands for a twisted or incommensurate stack, on which the spacing and binding depend. The sheets' mixing of states and screening of each other are left out, as are excitons, and an alloy is one ordered cell. All is in VASP, without spin polarisation.", "check_against_measurements": {"summary": "No barrier for electrons was scored against a measurement in this family. Five between dichalcogenides of Mo, W or Pt were missed by 0.07 eV on average (Baranowski 2017, Li 2021, Catanzaro 2023, Zhao 2024, Zhang 2025). The one that was found for another sheet, from MoS₂ into BN, is converted from two measurements for holes that disagree (Xing 2020, Huberich 2026), and the calculation is 1.3 eV under their mean. The barrier for holes failed its check, mostly through doubtful measurements that it missed by up to 2.8 eV, as from WSe₂ into SnS₂ (Zribi 2019). It was 0.4 to 0.5 eV too small into BN from three dichalcogenides (Ulstrup 2019, Sushko 2020, Magorrian 2022), and 0.4 too large from MoSe₂ into PbI₂ (Xiao 2020). From WS₂ into GaS it is 0.97 eV, against 0.58 for stoichiometric GaS and 0.92 for a sulphur-poor film (Lu 2021). The least change below is a guess from those misses. No binding energy was checked.", "properties": {"barrier for electrons": {"bar": "unchecked", "least_change_taken_as_resolved": "0.6 eV"}}, "failed": {"barrier for holes": "an error in a change of 1.12 eV, against a bar of 0.35 and 1.07 for predicting no change, mostly through three doubtful measurements among nine"}}, "caution": "Some of these results are doubtful; see the notes after them.", "first": {"name": "PtSe2", "formula": "PtSe2", "structure_type": "octahedra, like CdI₂", "edges_against_the_facing_vacuum_eV": {"r2SCAN": {"valence": -5.928, "conduction": -4.34}, "HSE06": {"valence": -6.099, "conduction": -4.167}, "HSE06_with_spin_orbit_shift": {"valence": -5.895, "conduction": -4.154}}, "edges_in_this_cell's_zone": ["Γ", "0.49 Å⁻¹ from Γ"], "gap_eV": 1.741, "least_direct_gap_eV": 2.075, "vacuum_rise_from_far_to_facing_side_eV": 0.0, "before_relaxing": {"symbols": ["Se", "Pt", "Se"], "cell": [[3.6608, 0.0, 0.0], [-1.8304, 3.170346, 0.0], [0.0, 0.0, 16.888908]], "positions": [[-0.0, 2.113564, 7.0], [0.0, 0.0, 8.444454], [1.8304, 1.056782, 9.888908]]}, "relaxed": {"symbols": ["Se", "Pt", "Se"], "cell": [[3.688999, 0.0, 0.0], [-1.844499, 3.194767, 0.0], [0.0, 0.0, 16.65252]], "positions": [[-0.0, 2.129845, 7.0], [-0.0, 0.0, 8.32626], [1.844499, 1.064922, 9.65252]]}}, "second": {"name": "GeI2", "formula": "GeI2", "structure_type": "octahedra, like CdI₂", "edges_against_the_facing_vacuum_eV": {"r2SCAN": {"valence": -6.037, "conduction": -3.591}, "HSE06": {"valence": -6.323, "conduction": -3.517}, "HSE06_with_spin_orbit_shift": {"valence": -6.225, "conduction": -3.56}}, "edges_in_this_cell's_zone": ["0.31 Å⁻¹ from Γ", "Γ"], "gap_eV": 2.665, "least_direct_gap_eV": 3.06, "vacuum_rise_from_far_to_facing_side_eV": -0.0, "before_relaxing": {"symbols": ["I", "Ge", "I"], "cell": [[3.7037, 0.0, 0.0], [-1.85185, 3.207498, 0.0], [0.0, 0.0, 16.922763]], "positions": [[-0.0, 2.138332, 7.0], [0.0, 0.0, 8.461381], [1.85185, 1.069166, 9.922763]]}, "relaxed": {"symbols": ["I", "Ge", "I"], "cell": [[4.22701, 0.0, 0.0], [-2.113505, 3.660698, 0.0], [0.0, 0.0, 17.496438]], "positions": [[-0.0, 2.440465, 7.0], [-0.0, 0.0, 8.748219], [2.113505, 1.220233, 10.496438]]}}, "alignment": "type I, with both carriers lowest in PtSe₂", "barriers_from_first_into_second_eV": {"electron": 0.484, "hole": 0.44}, "stack": {"principal_strains": [[-0.0038, -0.0038], [0.0039, 0.0039]], "spacing_A": 3.621, "rigid_binding_meV_per_A2": 11.98, "rise_of_second_sheet_by_the_dipole_eV": -0.11, "before_relaxing": {"symbols": ["Se", "Pt", "Se", "Se", "Pt", "Se", "Se", "Pt", "Se", "Se", "Pt", "Se", "I", "Ge", "I", "I", "Ge", "I", "I", "Ge", "I"], "cell": [[7.349752, 0.0, 0.0], [-3.674875, 6.365072, 0.0], [0.0, 0.0, 23.622958]], "positions": [[-0.0, 2.121691, 7.0], [0.0, 0.0, 8.32626], [1.837437, 1.060845, 9.65252], [-1.837438, 5.304227, 7.0], [-1.837438, 3.182536, 8.32626], [-0.0, 4.243381, 9.65252], [3.674876, 2.121691, 7.0], [3.674876, 0.0, 8.32626], [5.512313, 1.060845, 9.65252], [1.837438, 5.304227, 7.0], [1.837438, 3.182536, 8.32626], [3.674875, 4.243381, 9.65252], [2.759917, 0.17, 16.622958], [3.984876, 2.291691, 14.874739], [1.534959, 2.29169, 13.12652], [-0.914958, 2.291691, 16.622958], [0.31, 4.413381, 14.874739], [-2.139917, 4.413381, 13.12652], [2.759918, 4.413381, 16.622958], [0.31, 0.17, 14.874739], [5.209834, 0.17, 13.12652]]}, "relaxed": {"symbols": ["Se", "Pt", "Se", "Se", "Pt", "Se", "Se", "Pt", "Se", "Se", "Pt", "Se", "I", "Ge", "I", "I", "Ge", "I", "I", "Ge", "I"], "cell": [[7.349752, 0.0, 0.0], [-3.674875, 6.365072, 0.0], [0.0, 0.0, 23.777473]], "positions": [[-0.001328, 2.121538, 7.000659], [-8.8e-05, -0.000222, 8.334315], [1.839679, 1.054775, 9.666279], [-1.836825, 5.306122, 7.0], [5.512229, 3.184611, 8.335041], [0.002275, 4.243219, 9.674789], [3.67519, 2.121889, 7.001087], [3.675586, -0.000228, 8.33489], [5.514353, 1.068968, 9.661413], [1.837956, 5.302275, 7.000484], [1.836753, 3.181377, 8.336186], [3.66855, 4.241877, 9.670218], [2.758076, 0.173264, 16.776898], [3.985873, 2.294526, 15.037446], [1.532821, 2.301651, 13.288358], [-0.916188, 2.28812, 16.777473], [0.311519, 4.412192, 15.030313], [-2.133363, 4.413699, 13.283521], [2.76281, 4.413631, 16.777307], [0.307878, 0.168447, 15.03751], [5.205005, 0.158844, 13.295243]]}}, "notes_on_the_results": {"warnings": ["One barrier is too near zero for this method to settle the type of alignment."]}, "run_times": ["r²SCAN+rVV10 relaxation of a free sheet in VASP, on 9×9 k-points (3 atoms): 258 s on 16 vCPUs (Intel Xeon).", "r²SCAN and HSE06 bands of a free sheet in VASP, on 12×12 k-points, 2 runs (3 atoms): 101 to 121 s each on 16 vCPUs (AMD EPYC).", "r²SCAN bands of a free sheet with spin–orbit coupling in VASP, on 24×24 k-points, 2 runs (3 atoms): 111 to 313 s each on 16 vCPUs (AMD EPYC).", "r²SCAN+rVV10 relaxation of a free sheet in VASP, on 8×8 k-points (3 atoms): 462 s on 16 vCPUs (AMD EPYC).", "r²SCAN+rVV10 search for the stack's spacing in VASP, on 3×3 k-points (21 atoms): 2,826 s on 16 vCPUs (Intel Xeon).", "r²SCAN+rVV10 relaxation of the stack in VASP, on 3×3 k-points (21 atoms): 417 s on 16 vCPUs (AMD EPYC).", "r²SCAN+rVV10 energy and dipole of the stack in VASP, on 3×3 k-points (21 atoms): 199 s on 16 vCPUs (Intel Xeon).", "r²SCAN+rVV10 energy and dipole of the stack's lower sheet in VASP, on 3×3 k-points (12 atoms): 215 s on 16 vCPUs (AMD EPYC).", "r²SCAN+rVV10 energy and dipole of the stack's upper sheet in VASP, on 3×3 k-points (9 atoms): 160 s on 16 vCPUs (Intel Xeon)."]}